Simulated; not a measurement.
{"material": "amorphous Si₀.₆Tb₀.₄O₁.₈ on monolayer WS₂", "family": "amorphous insulators on monolayer channels", "design": {"channel": "WS2", "host": "Si", "guest": "Tb", "share": 0.4, "nitrogen": 0}, "what": "one cell of amorphous Si₀.₆Tb₀.₄O₁.₈", "formula": "Tb16O72Si24", "method": "Quenched from the melt with the learned potential PET-MAD, which also gave the vibrations, and relaxed with its cell in r²SCAN (our DFT code). The gap with vibrations is from one snapshot, so its difference from the gap at rest is noisy. A gap is at Γ. It passes over one filled level for every 20 anions, and up to as many empty ones that are spread over fewer than ten atoms. The optical permittivity is from r²SCAN in VASP.", "check_against_measurements": {"summary": "This method failed its check, against 20 barriers for holes by photoemission on MoS₂ and WS₂ of one or more layers. A change of insulator was 1.31 eV off (root mean square), where 0.5 was allowed and predicting no change gives 1.28. The values were 1.0 eV off, and the worst, one each of TiO₂ and ZnO, 2.5 eV. Three changes of channel on silica were 0.95 eV off, against 0.57. Six conduction edges by internal photoemission were from 0.4 eV too low to 1.4 eV too high. These figures are from before hydrogen was tethered to the anions in the melt. The channel's gap, which the barrier for electrons subtracts, is unchecked, as are the density, the permittivity and the bonds.", "properties": {}}, "known_limit": "Where our DFT code holds a lanthanide's 4f shell in the core, it uses pslibrary's PAW files with an added f projector. That projector was set by agreement with VASP, so a repeat in VASP isn't wholly independent.", "caveats": ["The learned potential treated Tb as Y. DFT has Tb with its 4f shell in the core, so the edges leave out any 4f levels.", "By our own rule, a cell is partly crystallised if its cations' strongest Bragg peak is over half a perfect crystal's. Glassy ones have 0.15 to 0.4 of it, and some lie between.", "The hybrid's gaps of these glasses can miss those of real films by about 2 eV either way. Silica's is 9.9 eV against a measured 8.9 (Afanas'ev and Stesmans, 2000)."], "quench_ps": 13.8, "partly_crystallised": false, "density_g_cm3": 4.697, "optical_permittivity_zz": 2.832, "gap_ev": {"r2scan": 4.94, "hse06": 6.015, "dielectric_dependent_pbe0": 7.758, "dielectric_dependent_pbe0_with_vibrations": 7.445}, "cations": {"Si": {"anions_around": 4.0, "median_bond_angstrom": 1.631}, "Tb": {"anions_around": 6.75, "median_bond_angstrom": 2.367}}, "largest_force_left_ev_angstrom": 0.039, "structure_from_learned_potential": {"lattice_angstrom": [[11.562, 0.0, 0.0], [0.0, 11.562, 0.0], [0.0, 0.0, 11.562]], "sites_fractional": [["O", 0.8085, 0.9632, 0.9106], ["O", 0.931, 0.0002, 0.1683], ["O", 0.9773, 0.4457, 0.8478], ["Tb", 0.9921, 0.9076, 0.0158], ["Si", 0.0565, 0.0568, 0.4919], ["O", 0.6251, 0.1069, 0.8427], ["O", 0.9645, 0.3016, 0.1017], ["Si", 0.2373, 0.2734, 0.3365], ["Si", 0.1926, 0.5716, 0.1136], ["O", 0.2542, 0.9978, 0.8935], ["Si", 0.0384, 0.5025, 0.739], ["O", 0.3279, 0.1986, 0.2602], ["O", 0.8995, 0.7727, 0.1321], ["Si", 0.9556, 0.3044, 0.568], ["Si", 0.2848, 0.9561, 0.4126], ["Si", 0.4408, 0.0554, 0.611], ["Tb", 0.1184, 0.7116, 0.4651], ["O", 0.5091, 0.4836, 0.2175], ["Si", 0.5798, 0.3706, 0.9702], ["O", 0.5769, 0.0556, 0.5771], ["O", 0.3687, 0.408, 0.5444], ["O", 0.3816, 0.6154, 0.6947], ["Tb", 0.6167, 0.3292, 0.2648], ["Tb", 0.8468, 0.3735, 0.962], ["O", 0.3829, 0.7732, 0.0172], ["O", 0.1542, 0.1412, 0.7545], ["O", 0.176, 0.0476, 0.4132], ["Si", 0.4737, 0.3102, 0.5405], ["O", 0.5666, 0.3504, 0.6358], ["O", 0.5437, 0.1443, 0.2206], ["O", 0.6505, 0.7294, 0.0504], ["O", 0.0453, 0.3999, 0.6331], ["O", 0.1711, 0.4286, 0.107], ["O", 0.397, 0.025, 0.1078], ["O", 0.071, 0.9695, 0.5998], ["Tb", 0.9395, 0.1563, 0.2504], ["Tb", 0.3238, 0.3786, 0.9578], ["O", 0.4947, 0.4809, 0.9434], ["O", 0.4083, 0.0165, 0.7385], ["O", 0.5097, 0.6988, 0.24], ["O", 0.0644, 0.6222, 0.1277], ["Si", 0.9399, 0.6566, 0.0673], ["O", 0.0024, 0.4549, 0.2644], ["O", 0.819, 0.766, 0.7533], ["O", 0.63, 0.6548, 0.7508], ["O", 0.8519, 0.5487, 0.0659], ["Tb", 0.4431, 0.0728, 0.9251], ["Si", 0.7401, 0.0871, 0.9216], ["O", 0.2525, 0.751, 0.827], ["O", 0.0183, 0.8638, 0.7947], ["Tb", 0.8367, 0.8854, 0.2973], ["O", 0.1524, 0.813, 0.0254], ["O", 0.0414, 0.0743, 0.9305], ["O", 0.2104, 0.2578, 0.4693], ["O", 0.4853, 0.2667, 0.9887], ["Si", 0.0629, 0.3666, 0.1745], ["Si", 0.7103, 0.7285, 0.6661], ["O", 0.4023, 0.5789, 0.3997], ["Si", 0.2594, 0.7465, 0.97], ["O", 0.2859, 0.4047, 0.3261], ["O", 0.7633, 0.6926, 0.3192], ["Tb", 0.2287, 0.2947, 0.6541], ["O", 0.1171, 0.2624, 0.256], ["O", 0.752, 0.6692, 0.5493], ["O", 0.652, 0.8566, 0.6525], ["O", 0.198, 0.7445, 0.6284], ["O", 0.911, 0.554, 0.4428], ["O", 0.2372, 0.2137, 0.9616], ["O", 0.7067, 0.1232, 0.0535], ["O", 0.022, 0.1782, 0.5701], ["Si", 0.2541, 0.6536, 0.7201], ["Si", 0.8354, 0.6743, 0.4363], ["Si", 0.4273, 0.5905, 0.2614], ["Tb", 0.5073, 0.4973, 0.7511], ["O", 0.7356, 0.9319, 0.4522], ["O", 0.9538, 0.0428, 0.4005], ["Si", 0.696, 0.9711, 0.5759], ["Tb", 0.2254, 0.9216, 0.7186], ["O", 0.6715, 0.9519, 0.2071], ["Si", 0.3064, 0.4862, 0.4405], ["O", 0.7701, 0.4383, 0.3009], ["Si", 0.6725, 0.0875, 0.1857], ["O", 0.7867, 0.0493, 0.6517], ["O", 0.6667, 0.3649, 0.8569], ["O", 0.5259, 0.2913, 0.4175], ["Si", 0.9516, 0.7405, 0.7935], ["Tb", 0.5078, 0.8495, 0.1255], ["O", 0.3903, 0.9945, 0.3269], ["Si", 0.4097, 0.092, 0.2262], ["O", 0.9523, 0.7022, 0.9299], ["O", 0.1752, 0.537, 0.7496], ["O", 0.9849, 0.6315, 0.7077], ["O", 0.83, 0.185, 0.8669], ["O", 0.1896, 0.542, 0.4839], ["O", 0.346, 0.9718, 0.5426], ["O", 0.7518, 0.1745, 0.2626], ["Tb", 0.6933, 0.2255, 0.7124], ["O", 0.5543, 0.9303, 0.9604], ["O", 0.2371, 0.8299, 0.3914], ["O", 0.9364, 0.7721, 0.4359], ["Si", 0.1722, 0.1114, 0.8949], ["Tb", 0.9537, 0.0527, 0.7508], ["Si", 0.8966, 0.4451, 0.3565], ["O", 0.3484, 0.3669, 0.7798], ["O", 0.2935, 0.602, 0.2048], ["O", 0.2421, 0.5988, 0.9858], ["Tb", 0.6794, 0.5965, 0.1714], ["O", 0.4048, 0.1932, 0.5923], ["O", 0.8436, 0.3033, 0.6436], ["O", 0.6716, 0.3886, 0.0763], ["O", 0.9299, 0.3283, 0.4308], ["Tb", 0.6695, 0.8132, 0.8943]]}, "structure_after_r2scan": {"lattice_angstrom": [[11.366, -0.056, -0.045], [-0.056, 11.594, -0.292], [-0.045, -0.292, 11.729]], "sites_fractional": [["O", 0.813, 0.9635, 0.9102], ["O", 0.9369, 0.0033, 0.173], ["O", 0.9856, 0.4431, 0.8502], ["Tb", 0.9991, 0.9114, 0.0204], ["Si", 0.0531, 0.0538, 0.4953], ["O", 0.6246, 0.1024, 0.8456], ["O", 0.9606, 0.3025, 0.1031], ["Si", 0.2389, 0.2773, 0.3339], ["Si", 0.1902, 0.5741, 0.1113], ["O", 0.2534, 0.9951, 0.8934], ["Si", 0.0386, 0.5007, 0.7415], ["O", 0.3281, 0.1956, 0.2617], ["O", 0.8998, 0.7778, 0.1332], ["Si", 0.9524, 0.303, 0.5656], ["Si", 0.2853, 0.9535, 0.4126], ["Si", 0.4376, 0.0599, 0.6111], ["Tb", 0.1187, 0.7069, 0.4606], ["O", 0.5049, 0.4852, 0.2187], ["Si", 0.5818, 0.3726, 0.9695], ["O", 0.5771, 0.0592, 0.5828], ["O", 0.3739, 0.4104, 0.5436], ["O", 0.3846, 0.616, 0.6912], ["Tb", 0.6135, 0.3304, 0.261], ["Tb", 0.8508, 0.3718, 0.9618], ["O", 0.3934, 0.7632, 0.005], ["O", 0.1516, 0.1359, 0.7585], ["O", 0.1754, 0.044, 0.4198], ["Si", 0.4758, 0.3092, 0.5375], ["O", 0.5676, 0.3452, 0.638], ["O", 0.5426, 0.14, 0.2157], ["O", 0.6515, 0.7291, 0.0552], ["O", 0.0426, 0.3988, 0.6338], ["O", 0.1688, 0.4311, 0.1049], ["O", 0.3878, 0.0172, 0.1089], ["O", 0.0666, 0.9694, 0.5996], ["Tb", 0.9431, 0.1606, 0.2598], ["Tb", 0.3226, 0.3832, 0.9551], ["O", 0.4981, 0.4825, 0.9426], ["O", 0.4024, 0.033, 0.7375], ["O", 0.5069, 0.7016, 0.242], ["O", 0.0604, 0.6242, 0.1229], ["Si", 0.936, 0.6618, 0.0636], ["O", 0.0065, 0.4579, 0.2684], ["O", 0.8198, 0.7747, 0.7473], ["O", 0.6312, 0.6579, 0.7496], ["O", 0.8484, 0.5525, 0.0589], ["Tb", 0.4431, 0.0729, 0.9308], ["Si", 0.7414, 0.086, 0.9228], ["O", 0.2497, 0.7484, 0.8266], ["O", 0.0253, 0.8608, 0.7958], ["Tb", 0.839, 0.8875, 0.2994], ["O", 0.1594, 0.81, 0.0294], ["O", 0.0426, 0.0764, 0.9362], ["O", 0.207, 0.2628, 0.4624], ["O", 0.4855, 0.2703, 0.9877], ["Si", 0.0632, 0.3687, 0.174], ["Si", 0.7064, 0.732, 0.6638], ["O", 0.402, 0.585, 0.4024], ["Si", 0.2628, 0.7415, 0.9666], ["O", 0.2926, 0.4061, 0.3266], ["O", 0.7654, 0.6908, 0.3189], ["Tb", 0.2239, 0.2872, 0.6501], ["O", 0.1204, 0.2664, 0.2491], ["O", 0.7482, 0.6704, 0.5466], ["O", 0.6449, 0.8564, 0.6476], ["O", 0.1974, 0.7411, 0.6272], ["O", 0.9148, 0.5603, 0.4443], ["O", 0.2454, 0.2126, 0.9626], ["O", 0.7102, 0.1239, 0.0545], ["O", 0.0266, 0.1814, 0.5683], ["Si", 0.2547, 0.653, 0.7162], ["Si", 0.8344, 0.678, 0.4371], ["Si", 0.4244, 0.5936, 0.2654], ["Tb", 0.5069, 0.4961, 0.7517], ["O", 0.7253, 0.928, 0.4497], ["O", 0.949, 0.041, 0.403], ["Si", 0.692, 0.9671, 0.5748], ["Tb", 0.2237, 0.9203, 0.7175], ["O", 0.6766, 0.9534, 0.2035], ["Si", 0.3108, 0.4877, 0.4441], ["O", 0.7716, 0.4374, 0.3026], ["Si", 0.6756, 0.0873, 0.1827], ["O", 0.7879, 0.0434, 0.6514], ["O", 0.6695, 0.3609, 0.8588], ["O", 0.53, 0.2911, 0.4161], ["Si", 0.9499, 0.7416, 0.7941], ["Tb", 0.5071, 0.8476, 0.1273], ["O", 0.3894, 0.9944, 0.327], ["Si", 0.4068, 0.0867, 0.2269], ["O", 0.9419, 0.7111, 0.9296], ["O", 0.1767, 0.5382, 0.7469], ["O", 0.9783, 0.6252, 0.7151], ["O", 0.8319, 0.1818, 0.867], ["O", 0.1898, 0.5389, 0.4867], ["O", 0.3488, 0.9675, 0.541], ["O", 0.7528, 0.178, 0.2628], ["Tb", 0.6908, 0.2172, 0.7134], ["O", 0.5592, 0.9317, 0.9664], ["O", 0.2368, 0.8266, 0.3873], ["O", 0.9361, 0.7772, 0.441], ["Si", 0.1738, 0.111, 0.8962], ["Tb", 0.9515, 0.044, 0.7577], ["Si", 0.8996, 0.4466, 0.3595], ["O", 0.3443, 0.3671, 0.7775], ["O", 0.2893, 0.6052, 0.2072], ["O", 0.2413, 0.5955, 0.9854], ["Tb", 0.6769, 0.5949, 0.1699], ["O", 0.4007, 0.1934, 0.582], ["O", 0.8362, 0.2994, 0.6356], ["O", 0.6729, 0.3934, 0.0767], ["O", 0.9323, 0.331, 0.4306], ["Tb", 0.6735, 0.8079, 0.9019]]}, "run_times": ["r²SCAN and HSE06 on the channel in our DFT code, 2 runs (3 to 12 atoms): 22 to 28 s each on 16 vCPUs (AMD EPYC, Intel Xeon).", "melt, quench and vibrations of the glass with PET-MAD, 6 runs (112 atoms): 1,760 to 2,272 s each on 4 vCPUs (AMD EPYC, Intel Xeon).", "r²SCAN relaxation of the glass in our DFT code, 6 runs (112 atoms): 105 to 449 s each on 16 vCPUs (AMD EPYC, Intel Xeon).", "levels of the glass in our DFT code, once with HSE06 and twice with dielectric-dependent PBE0, 6 runs (112 atoms): 232 to 529 s each on 16 vCPUs (AMD EPYC, Intel Xeon).", "melt and quench of the film with PET-MAD, 16 runs (124 atoms): 1,040 to 4,933 s each on 4 vCPUs (AMD EPYC, Intel Xeon).", "relaxation of the sheet on the film with PET-MAD and D3, 16 runs (160 atoms): 317 to 821 s each on 4 vCPUs (AMD EPYC, Intel Xeon).", "r²SCAN+rVV10 relaxation of the stack in our DFT code, 16 runs (160 atoms): 62 to 259 s each on 16 vCPUs (AMD EPYC, Intel Xeon)."]}